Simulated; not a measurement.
{"formula": "TiTcRuSb", "space_group": "F-43m", "property": "relaxed structure and formation energy", "method": {"name": "r²SCAN", "program": "dft", "known_error": "On compounds other than oxides and halides in our tests, it missed measured formation enthalpies by 0.06 eV per atom and volumes by 1.6% on average. Its competing phases and elements may have used any of our builds. Put on one zero, their energies agreed within 0.13 meV per atom in nine of ten, but about one magnetic run in fifty ended in another state."}, "notes": ["A learned potential took the relaxation's first steps, and DFT finished it. No distortion of lower symmetry was looked for, except any that an order of spins or orbitals brings, so the crystal may be unstable against one.", "The values with spin–orbit coupling rest on a further run, with no atom moved. All the others leave it out.", "The hull is built from a list of measured and predicted phases of these elements, in the same method. Most of those were relaxed by a learned potential and then loosely by DFT, which in a few left the potential's cell as it was.", "In our tests the cohesive energies of 22 transition metals missed by 0.4 eV per atom on average, and a compound carries its elements' errors in proportion.", "The density takes Tc's mass number as 98.", "Technetium has no stable isotope, so this crystal is radioactive."], "caution": "Some of these results are doubtful; see the notes after them.", "structure": {"cell": {"a": 6.267}, "sites": [["Ti", "4a", 0, 0, 0], ["Tc", "4c", 0.25, 0.25, 0.25], ["Ru", "4d", 0.75, 0.75, 0.75], ["Sb", "4b", 0.5, 0.5, 0.5]], "relaxed_in": "r²SCAN", "before_relaxation": {"source": "a calculated one from the Alexandria database", "space_group": "F-43m", "cell": {"a": 6.305}, "sites": [["Ti", "4a", 0, 0, 0], ["Tc", "4c", 0.25, 0.25, 0.25], ["Ru", "4d", 0.75, 0.75, 0.75], ["Sb", "4b", 0.5, 0.5, 0.5]]}}, "values": {"formation_energy_eV_per_atom": -0.545, "energy_above_hull_meV_per_atom": 0, "cohesive_energy_eV_per_atom": 5.49, "band_gap_eV": 0.0, "states_at_fermi_level_per_eV_per_atom": 0.011, "unenhanced_sommerfeld_coefficient_mJ_per_K2_per_mol_of_atoms": 0.03, "density_g_per_cm3": 9.95, "volume_Å3_per_atom": 15.38, "magnetic_order": "none", "formation_energy_with_spin_orbit_eV_per_atom": -0.538, "band_gap_with_spin_orbit_eV": 0.0, "states_at_fermi_level_with_spin_orbit_per_eV_per_atom": 0.011, "dimensions_of_bonding": 3, "is_polar": false, "nearest_neighbours_Å": {"Tc–Sb": 2.71, "Ti–Ru": 2.71, "Ti–Tc": 2.71}, "neighbours": {"Ti": "4 Tc at 2.71 Å, 4 Ru at 2.71 Å and 6 Sb at 3.13 Å", "Tc": "4 Sb at 2.71 Å, 4 Ti at 2.71 Å and 6 Ru at 3.13 Å", "Ru": "4 Ti at 2.71 Å, 4 Sb at 2.71 Å and 6 Tc at 3.13 Å", "Sb": "4 Tc at 2.71 Å, 4 Ru at 2.71 Å and 6 Ti at 3.13 Å"}, "lowest_mixture_of_other_formulas": [{"formula": "Ti2Ru3Sb2", "space_group": "R3m", "share_of_atoms": 0.583, "formation_energy_eV_per_atom": -0.645, "structure_is_from": "OQMD"}, {"formula": "TiTc2Sb", "space_group": "Fm-3m", "share_of_atoms": 0.333, "formation_energy_eV_per_atom": -0.408, "structure_is_from": "the Materials Project"}, {"formula": "Tc", "share_of_atoms": 0.083}], "energy_above_that_mixture_meV_per_atom": -33}, "notes_on_the_results": {"notes": ["The states at the Fermi level are averaged over about 0.1 eV. The mesh of k-points doesn't resolve so few, so they and the Sommerfeld coefficient are only rough.", "The formation energy is relative to ω-Ti (lower in r²SCAN than its usual form), hcp Tc, hcp Ru and rhombohedral Sb.", "Another structure of this formula, one from our own calculations in space group R-3m, lies 1 meV per atom below the crystal, which counts as a tie, and has nearly the same volume.", "No lower state came from starting with parallel spins.", "Any gap is under 0.05 eV, as the valence and conduction bands touch or nearly do.", "With spin–orbit coupling any gap is at most 0.05 eV.", "Its bands, in r²SCAN, touch or overlap only slightly, and that functional can close a real gap."]}, "run_times": {"relaxation_and_ground_state": ["The learned potential PET-MAD, first guess at the structure, which DFT may not use (4 atoms): 19 s on 4 vCPUs (AMD EPYC).", "r²SCAN single point, 5 runs (4 atoms): from 6 s (8×8×8 k-mesh, light settings) to 11 s (864 k-points) on 4 vCPUs (Intel Xeon), summing to 45 s.", "r²SCAN relaxation, 2 runs (4 atoms): 11 s (7×7×7 k-mesh, 4 steps) and 26 s (15×15×15 k-mesh, 3 steps) on 4 vCPUs (Intel Xeon).", "r²SCAN single point with band energies, 4 runs (4 atoms, 9×9×9 k-mesh): from 7 s (bands at 6 k-points) to 25 s (bands at 377 k-points) on 4 vCPUs (Intel Xeon), summing to 60 s.", "r²SCAN single point with density of states (4 atoms, 13×13×13 k-mesh): 26 s on 4 vCPUs (Intel Xeon).", "r²SCAN+SOC single point with density of states (4 atoms, 13×13×13 k-mesh): 27 s on 16 vCPUs (Intel Xeon).", "r²SCAN+SOC single point with band energies (4 atoms, 13×13×13 k-mesh, bands at 7 k-points): 45 s on 4 vCPUs (Intel Xeon).", "Together these used 23 vCPU-minutes."]}}